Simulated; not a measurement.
{"material": "amorphous SiO₂/largely crystalline HfO₂ with an oxide layer of 75% Ga and 25% Pr", "family": "dipole layers between amorphous silica and largely crystalline hafnia", "design": {"dopant": "Ga", "codopant": "Pr", "share": 25}, "added_cations_1e14_per_cm2": {"Ga": 5.44, "Pr": 1.81}, "method": "Learned potentials made this structure. NEP89 quenched the two films, and PET-MAD relaxed them, and then, with every mass set to 25 u, melted the middle of the stack at 5000 K, held it at 3200 K for 4.5 ps, cooled it to 1400 K in 9 ps and then to 100 K, and relaxed it. r²SCAN in our DFT code at 500 eV (PAW, Γ point, dipole correction) then relaxed it for up to 12 steps, towards 0.12 eV/Å. Atoms tagged 0 stayed where the potentials put them, and those tagged 2 moved as one body. The undoped stacks' and crystalline oxides' values were calculated beforehand in our DFT code, with the same PAW files. A threshold shift is the vacuum step of a blank, which is the same stack with a layer of HfO₂, less this stack's. The learned potential is poor for open 4f shells, so it melted La in place of Pr, and only the DFT relaxation tells the two apart. There Pr is trivalent, with its 4f electrons held in the core, so their levels are left out of the gap.", "check_against_measurements": "This method missed its check: for six elements, differences between mean shifts were 0.32 V off, where 0.25 was allowed and predicting no change gives 0.44. That supports a large change's direction, and not its size. The other quantities are unchecked. No measured shift was compared for Ga. No measured shift was compared for Pr.", "limits": "There is no silicon channel, gate metal or fixed charge, and the layer was put at the interface by hand. The potentials have no explicit long-range electrostatics. PET-MAD's energies favour large dipoles more than r²SCAN's do, so it probably exaggerates differences between layers. The slab's free faces can set its gap. The melt's height is fixed by an assumed volume for each oxide, which the added thickness mostly repeats.", "note": "This is one small glass. Its step scatters from glass to glass by 0.6 to 1.2 V, depending on the layer, so only the mean of many is a prediction. A state's shares are as our DFT code divides it among the atoms, and another division would give other shares.", "caution": "Some of these results are doubtful; see the notes after them.", "zero_of_the_shifts": "The blank only adds HfO₂ to HfO₂, which should shift nothing, yet its vacuum step lies 0.26 ± 0.05 V from that of the stack with no layer, for an unknown cause. So the zero of these shifts is unsure by about that much, and those from the blank were mostly more negative than the measured ones. This layer's mean shift is negative from the blank and positive from the stack with no layer, so the calculation doesn't show which way it moves a threshold.", "threshold_shift_of_all_cells_V": {"mean": -0.034, "standard_error": 0.068, "cells": 127, "mean_from_the_stack_with_no_layer": 0.227}, "r2SCAN": {"vacuum_step_hafnia_less_silica_eV": -1.437, "slab_gap_eV": 3.797, "highest_filled_state_shares": {"O": 0.95, "Si": 0.04, "Hf": 0.0, "Ga": 0.01, "Pr": 0.0}, "lowest_empty_state_shares": {"O": 0.54, "Si": 0.01, "Hf": 0.28, "Ga": 0.16, "Pr": 0.01}, "threshold_shift_V": 0.042, "largest_force_left_eV_per_angstrom": 0.535, "dopants": {"Ga": {"effective_coordination_number": 4.21, "oxygen_bond_angstrom": 1.879, "share_of_its_oxygens_on_Si": 0.23, "share_of_its_oxygens_on_Hf": 0.73}, "Pr": {"effective_coordination_number": 3.79, "oxygen_bond_angstrom": 2.303, "share_of_its_oxygens_on_Si": 0.67, "share_of_its_oxygens_on_Hf": 0.22}}, "Si_O_Si_bridges": 42, "oxygens_on_one_Si": 12, "O_O_bonds": 0}, "structure_from_the_learned_potentials": {"cell_angstrom": [10.5, 10.5, 29.0], "elements": "O O Si O Si O O O O O Si Si O O O O O O O Si O O Si O O O O O Si O O O O Si O Si O Si O O Si O O O Si O O O Si O Si Si Si Si Si O O O O O O O O O Si Si Si Si O Si O Si O O O Hf O O O O O O O Hf Hf O O O O O Hf Hf O O O O O O Hf Hf O O Hf O Hf O O Hf Hf O Hf Hf O O Hf O Hf O O Hf O O O O O O Hf O Hf O O Hf O O O Hf O Hf Hf O O Hf Hf O Ga O O O Ga O O O Ga Pr Pr Ga O O O O Ga O O Ga", "tags": "11101100100001111100010011001010101110101001101101000000001100000111111121221212111222211121221111211111122112211222122221212222112211121122211211111111111111111111", "positions_angstrom": [[4.375, 4.114, 11.17], [10.216, 4.324, 9.572], [1.383, 0.679, 9.413], [2.556, 7.418, 8.791], [9.018, 3.894, 10.564], [4.495, 0.992, 12.036], [2.048, 0.667, 7.964], [3.734, 3.728, 6.03], [1.435, 9.629, 9.864], [0.396, 8.59, 7.746], [4.088, 7.032, 8.44], [5.14, 9.681, 6.911], [4.251, 5.845, 7.353], [4.102, 3.423, 16.319], [4.193, 6.511, 16.479], [6.427, 2.424, 13.07], [0.316, 7.413, 10.253], [9.669, 6.86, 12.756], [7.866, 5.01, 7.641], [4.957, 4.532, 6.715], [5.914, 10.472, 8.113], [8.194, 10.496, 9.469], [1.022, 4.642, 8.604], [4.654, 8.32, 7.65], [9.332, 4.801, 14.652], [6.061, 8.911, 10.074], [7.579, 8.41, 7.942], [7.849, 2.363, 8.381], [5.853, 0.909, 12.98], [9.134, 9.117, 5.869], [6.916, 10.356, 12.426], [1.551, 3.405, 7.692], [7.493, 4.318, 10.017], [1.189, 8.236, 9.094], [2.839, 5.922, 14.464], [9.804, 7.916, 11.474], [0.735, 9.897, 14.642], [7.139, 3.821, 8.461], [2.95, 6.204, 11.791], [9.204, 5.132, 5.498], [3.528, 5.303, 10.555], [6.347, 9.361, 5.836], [3.873, 10.435, 6.238], [2.256, 4.93, 9.609], [2.985, 7.148, 15.577], [7.524, 7.031, 5.755], [6.333, 7.453, 12.989], [10.398, 1.25, 9.046], [2.306, 0.413, 6.38], [2.185, 1.466, 10.591], [7.704, 5.474, 6.093], [7.001, 9.549, 8.936], [0.225, 5.644, 5.886], [2.143, 3.384, 6.15], [7.676, 8.526, 6.316], [5.615, 3.677, 7.931], [6.231, 4.824, 5.686], [2.024, 1.841, 5.647], [4.594, 6.326, 9.809], [8.896, 2.301, 10.756], [0.423, 7.21, 5.43], [0.58, 5.734, 7.48], [1.295, 9.807, 5.714], [1.266, 4.502, 5.321], [0.193, 8.676, 6.154], [2.044, 6.292, 13.074], [9.807, 5.336, 13.219], [8.83, 1.443, 9.37], [8.346, 8.053, 10.921], [1.139, 9.355, 13.193], [1.617, 7.793, 13.378], [2.888, 1.156, 12.066], [9.188, 6.958, 21.844], [9.496, 5.519, 17.685], [7.438, 9.711, 23.618], [5.691, 8.422, 23.238], [1.688, 7.374, 16.471], [2.192, 4.438, 21.654], [5.065, 7.863, 19.646], [3.942, 2.028, 23.677], [4.499, 3.205, 19.034], [5.672, 5.235, 14.624], [3.244, 0.905, 16.07], [9.194, 3.18, 23.242], [0.44, 0.594, 22.144], [5.696, 4.43, 21.657], [0.444, 2.028, 23.671], [7.07, 3.636, 16.726], [0.406, 0.298, 19.969], [9.214, 2.999, 17.907], [9.189, 8.423, 23.236], [9.03, 9.669, 19.483], [3.935, 9.712, 23.612], [7.439, 7.271, 23.664], [2.345, 2.162, 18.458], [5.62, 0.873, 17.624], [3.9, 9.243, 17.919], [7.277, 0.434, 19.917], [7.44, 5.839, 22.138], [5.89, 7.208, 14.833], [7.36, 3.139, 19.622], [1.235, 10.315, 17.684], [7.486, 1.889, 18.122], [0.476, 3.19, 19.687], [2.236, 9.791, 19.34], [3.937, 7.273, 23.664], [3.94, 4.468, 23.61], [2.437, 3.935, 19.549], [0.305, 1.716, 18.219], [0.436, 9.714, 23.608], [3.938, 5.842, 22.138], [0.616, 6.716, 18.189], [7.595, 5.646, 20.026], [7.444, 2.026, 23.679], [3.94, 0.594, 22.15], [0.442, 4.469, 23.605], [5.554, 9.728, 19.434], [5.694, 9.681, 21.659], [2.191, 6.961, 21.84], [5.694, 3.177, 23.245], [2.193, 1.709, 21.856], [6.19, 8.581, 16.372], [5.69, 6.955, 21.848], [2.124, 7.807, 19.242], [2.187, 9.684, 21.654], [9.192, 4.434, 21.655], [2.193, 3.18, 23.24], [5.693, 1.705, 21.863], [4.759, 10.02, 16.058], [5.478, 0.375, 14.495], [9.191, 1.709, 21.858], [7.442, 0.592, 22.151], [0.285, 5.744, 19.982], [3.957, 5.505, 20.033], [7.371, 8.626, 18.83], [2.189, 8.425, 23.233], [5.828, 5.787, 17.992], [5.876, 4.555, 19.639], [0.439, 5.844, 22.132], [7.444, 4.467, 23.613], [9.184, 9.684, 21.658], [9.246, 4.396, 19.504], [3.808, 6.952, 18.498], [0.44, 7.273, 23.66], [8.461, 4.87, 16.269], [9.0, 4.498, 12.067], [3.901, 8.38, 14.95], [2.236, 5.278, 18.126], [6.824, 8.716, 11.694], [2.436, 2.272, 13.151], [9.0, 0.532, 17.988], [7.534, 6.513, 16.047], [6.998, 7.338, 17.627], [6.22, 4.434, 12.379], [2.155, 3.37, 14.977], [1.477, 0.321, 15.952], [2.34, 10.202, 12.569], [10.027, 8.254, 18.656], [0.7, 2.018, 16.201], [3.899, 0.279, 20.03], [5.475, 4.598, 16.355], [10.379, 9.265, 12.184], [0.933, 5.075, 13.121], [3.999, 2.047, 17.587]]}, "structure_after_r2SCAN": {"cell_angstrom": [10.5, 10.5, 29.0], "elements": "O O Si O Si O O O O O Si Si O O O O O O O Si O O Si O O O O O Si O O O O Si O Si O Si O O Si O O O Si O O O Si O Si Si Si Si Si O O O O O O O O O Si Si Si Si O Si O Si O O O Hf O O O O O O O Hf Hf O O O O O Hf Hf O O O O O O Hf Hf O O Hf O Hf O O Hf Hf O Hf Hf O O Hf O Hf O O Hf O O O O O O Hf O Hf O O Hf O O O Hf O Hf Hf O O Hf Hf O Ga O O O Ga O O O Ga Pr Pr Ga O O O O Ga O O Ga", "tags": "11101100100001111100010011001010101110101001101101000000001100000111111121221212111222211121221111211111122112211222122221212222112211121122211211111111111111111111", "positions_angstrom": [[4.009, 4.576, 11.708], [10.202, 4.31, 9.538], [1.37, 0.682, 9.398], [2.556, 7.418, 8.791], [9.026, 3.898, 10.563], [4.532, 1.126, 11.856], [2.048, 0.667, 7.964], [3.734, 3.728, 6.03], [1.44, 9.635, 9.849], [0.396, 8.59, 7.746], [4.088, 7.032, 8.44], [5.14, 9.681, 6.911], [4.251, 5.845, 7.353], [4.25, 3.721, 16.167], [4.352, 6.934, 16.157], [6.4, 2.764, 12.738], [0.254, 7.441, 10.191], [9.78, 6.949, 12.694], [7.866, 5.01, 7.641], [4.957, 4.532, 6.715], [5.914, 10.472, 8.113], [8.19, 10.502, 9.459], [1.022, 4.642, 8.604], [4.654, 8.32, 7.65], [9.391, 4.993, 14.607], [6.062, 8.916, 10.076], [7.579, 8.41, 7.942], [7.849, 2.363, 8.381], [5.922, 1.222, 12.756], [9.134, 9.117, 5.869], [7.003, 10.671, 12.205], [1.551, 3.405, 7.692], [7.487, 4.33, 10.022], [1.189, 8.236, 9.094], [3.018, 6.227, 14.26], [9.824, 8.01, 11.427], [0.758, 10.319, 14.516], [7.139, 3.821, 8.461], [2.605, 6.733, 11.582], [9.204, 5.132, 5.498], [3.323, 5.57, 10.675], [6.347, 9.361, 5.836], [3.873, 10.435, 6.238], [2.217, 4.947, 9.652], [3.093, 7.579, 15.281], [7.524, 7.031, 5.755], [6.385, 7.706, 12.979], [10.387, 1.242, 9.028], [2.306, 0.413, 6.38], [2.18, 1.52, 10.52], [7.704, 5.474, 6.093], [7.001, 9.549, 8.936], [0.225, 5.644, 5.886], [2.143, 3.384, 6.15], [7.676, 8.526, 6.316], [5.615, 3.677, 7.931], [6.231, 4.824, 5.686], [2.024, 1.841, 5.647], [4.552, 6.324, 9.846], [8.913, 2.309, 10.757], [0.423, 7.21, 5.43], [0.58, 5.734, 7.48], [1.295, 9.807, 5.714], [1.266, 4.502, 5.321], [0.193, 8.676, 6.154], [2.001, 6.59, 13.026], [9.876, 5.429, 13.17], [8.828, 1.448, 9.376], [8.348, 8.177, 10.953], [1.163, 9.579, 13.167], [1.626, 8.044, 13.634], [2.931, 1.209, 11.961], [9.36, 7.394, 21.638], [9.72, 5.995, 17.556], [7.61, 10.147, 23.412], [5.863, 8.858, 23.032], [1.925, 7.755, 16.366], [2.364, 4.875, 21.448], [5.574, 8.134, 19.089], [4.114, 2.464, 23.471], [4.677, 3.55, 18.901], [5.907, 5.481, 14.5], [3.428, 1.244, 15.936], [9.366, 3.616, 23.036], [0.612, 1.031, 21.938], [5.868, 4.866, 21.452], [0.616, 2.465, 23.465], [7.216, 3.868, 16.575], [0.614, 0.8, 19.79], [9.392, 3.501, 17.651], [9.361, 8.859, 23.031], [9.288, 10.149, 19.305], [4.107, 10.149, 23.406], [7.611, 7.707, 23.459], [2.536, 2.561, 18.327], [5.812, 1.208, 17.49], [4.058, 9.602, 17.758], [7.449, 0.878, 19.726], [7.612, 6.276, 21.932], [6.067, 7.464, 14.857], [7.58, 3.576, 19.43], [1.407, 10.766, 17.492], [7.669, 2.286, 17.951], [0.659, 3.654, 19.466], [2.387, 10.159, 19.138], [4.109, 7.709, 23.458], [4.112, 4.904, 23.404], [2.639, 4.355, 19.366], [0.511, 2.189, 17.998], [0.608, 10.15, 23.403], [4.11, 6.278, 21.932], [0.836, 7.149, 18.06], [7.739, 6.108, 19.763], [7.616, 2.462, 23.473], [4.112, 1.031, 21.944], [0.614, 4.905, 23.4], [5.783, 10.138, 19.2], [5.866, 10.117, 21.454], [2.363, 7.397, 21.634], [5.866, 3.613, 23.039], [2.365, 2.145, 21.65], [6.331, 8.922, 16.284], [5.862, 7.391, 21.642], [2.414, 8.169, 19.11], [2.359, 10.121, 21.448], [9.364, 4.87, 21.449], [2.365, 3.616, 23.034], [5.865, 2.142, 21.657], [4.929, 10.354, 15.859], [5.632, 0.739, 14.303], [9.363, 2.145, 21.652], [7.614, 1.028, 21.945], [0.48, 6.179, 19.822], [4.152, 5.952, 19.834], [7.719, 9.114, 18.598], [2.361, 8.861, 23.028], [5.84, 5.986, 17.737], [6.033, 4.931, 19.444], [0.611, 6.28, 21.926], [7.616, 4.903, 23.407], [9.356, 10.12, 21.452], [9.441, 4.838, 19.312], [3.995, 7.327, 18.176], [0.612, 7.709, 23.454], [8.644, 5.137, 16.26], [9.08, 4.572, 12.029], [4.018, 8.827, 14.727], [2.442, 5.687, 17.94], [6.864, 8.953, 11.693], [2.449, 2.26, 13.067], [9.23, 1.018, 17.819], [7.657, 6.78, 16.09], [7.079, 7.677, 17.678], [6.194, 4.875, 12.241], [2.463, 3.649, 14.684], [1.64, 0.744, 15.744], [2.42, 10.235, 12.436], [10.446, 8.77, 18.662], [0.958, 2.483, 16.014], [4.094, 0.618, 19.826], [5.665, 4.814, 16.187], [10.434, 9.335, 12.146], [1.026, 5.252, 13.133], [4.165, 2.367, 17.45]]}, "notes_on_the_results": {"known_limit": "Where our DFT code holds a lanthanide's 4f shell in the core, it uses pslibrary's PAW files with an added f projector. That projector was set by agreement with VASP, so a repeat in VASP isn't wholly independent. "}, "run_times": ["melt and quench of 2 cells with the learned potential PET-MAD, 64 runs (164 atoms): 2,189 to 5,315 s each on 4 vCPUs (AMD EPYC, Intel Xeon).", "r²SCAN relaxation in our DFT code, 127 runs (164 atoms): 112 to 1,288 s each on 16 vCPUs (AMD EPYC, Intel Xeon).", "HSE06 single point in our DFT code, 4 runs (164 atoms): 423 to 804 s each on 16 vCPUs (AMD EPYC, Intel Xeon).", "r²SCAN relaxation in our DFT code (164 atoms): 599 s on 16 vCPUs (AMD EPYC)."]}